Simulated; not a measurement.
{"formula": "MgSc2Se4", "space_group": "Fd-3m", "property": "point defect", "of": {"defect": "Mg on Sc's site"}, "method": {"name": "HSE06 supercell at one k-point, with the atoms held where r²SCAN left them after a search in PBEsol, and corrected for its size", "program": "VASP 6.6.1, with our DFT code for the band gap and the permittivities, and pydefect 0.10.1 for the correction", "known_error": "This sort of defect wasn't checked systematically, but donors' levels deeper than 0.1 eV were 0.3 eV from measured ones on average, and anion vacancies' 0.5 eV; it binds localised holes less deeply than our study in r²SCAN, by up to 2 eV in the widest gaps."}, "notes": ["Charges from +1 to −1 were calculated, in a supercell of 56 atoms whose images lie 11.2 Å apart. There, at one mean-value k-point, away from Γ, VASP relaxed eight defect structures with PBEsol, and then, with r²SCAN, the best at each charge that the defect held. A relaxation stops, often at its first step in the second functional, once it is predicted to gain under 4 meV more in the first or 8 meV in the second, and that gain is counted. One that runs out of steps may have up to 50 meV left. The size correction (after Kumagai and Oba) uses a static permittivity of 14.6.", "Only the nearest neighbours are listed, so longer bonds may be left out.", "A shallow level's depth isn't the hybrid's own, since the model takes its mass and permittivity from the study in r²SCAN.", "The remaining notes are on the crystal's structure and ground state.", "The gap in r²SCAN is typically 20 to 30% too narrow, by our tests."], "caution": "The crystal's structure or ground state is in some doubt; see the notes after the results.", "values": {"host_band_gap_eV": 2.03, "stable_charges": [0, -1], "further_charges_may_be_stable": true, "transition_levels": [{"charges": "0/-1", "above_valence_band_eV": 0.06, "below_conduction_band_eV": 1.98, "kind": "shallow acceptor"}]}, "structure": {"origin_choice": 2, "cell": {"a": 11.176}, "sites": [["Mg", "8a", 0.125, 0.125, 0.125], ["Sc", "16d", 0.5, 0.5, 0.5], ["Se", "32e", 0.2575, 0.2575, 0.2575]], "relaxed_in": "r²SCAN", "starting_structure": "a calculated one from the Materials Project"}, "ground_state": {"method": "r²SCAN", "program": "our DFT code", "energy_above_hull_meV_per_atom": 0, "magnetic_order": "none"}, "notes_on_the_results": {"notes": ["VASP then ran HSE06 on two of the defect's structures and on the perfect cell, with the atoms held. Those are the states that were stable in r²SCAN or might become so, and the hybrid hasn't tested any other charge. The valence-band top is the perfect cell's highest level, moved by r²SCAN's step from its k-point to the true top, and the gap of 2.0 eV is HSE06's by our DFT code.", "As the Fermi level rises through the gap, the defect's charge goes from 0 to −1. (0/−1) is shallow: no deeper state of its hole was found, and a hydrogen-like model with a calculated band mass of 0.89 free-electron masses binds it by roughly 0.057 eV. No positive state was found to be stable in the gap (but no starting structure put a second hole into the first one's distortion).", "Counting from the valence-band top, the study from r²SCAN's energies, in the same gap, has (0/−1) at 0.17 eV. That study's energy at a charge of 0 isn't plain r²SCAN's, whose self-interaction tends to spread a carrier. The trapped hole's energy is taken from its orbital, as calculated in the same structure without that carrier.", "At a charge of −1, it has 6 Se at 2.72 Å, where Sc had 6 Se at 2.71 Å.", "The remaining notes are on the crystal's structure and ground state.", "Learned potentials relaxed some other structures of this formula and put them higher, and DFT didn't calculate them, so one may still be lower."]}, "run_times": {"this_property": ["Our DFT code, r²SCAN single point (14 atoms, 3×3×3 k-mesh): 5 s on 4 vCPUs (AMD EPYC 9R45).", "Our DFT code, HSE06 single point (14 atoms, 3×3×3 k-mesh): 29 s on 16 vCPUs (AMD EPYC).", "Our DFT code, r²SCAN single point with band energies (14 atoms, 4×4×4 k-mesh, bands at 4 k-points): 10 s on 4 vCPUs (AMD EPYC).", "Our DFT code, r²SCAN DFPT Γ-point phonons, permittivity and Born charges with their ground state (14 atoms, 4×4×4 k-mesh, further k-points of its own for the field's response): 1.8 min on 4 vCPUs (AMD EPYC 9R45).", "pydefect, finite-size charge corrections, 12 runs: 2 to 3 s each on 4 vCPUs, summing to 26 s.", "Its runs, timed or not, include those on the perfect crystal, and the semilocal search for the defect's structures."]}}